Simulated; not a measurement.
{"formula": "Na2Ba4W2O11", "space_group": "Amm2", "property": "refractive index and optical absorption", "method": {"name": "r²SCAN by independent particles, moved to HSE06's gap, without excitons, local fields, phonons or spin–orbit coupling", "program": "dft", "known_error": "In our tests on 54 crystals with direct gaps over 1.2 eV, it missed the refractive index measured below the gap by 3% on average, while Abbe numbers were about a quarter too high, and absorption near the edge was often only half the measured."}, "notes": ["If p, d or f levels of W form a band edge, spin–orbit coupling mixes them, which can brighten a weak or forbidden transition, though not one that parity forbids, and can shrink the spread between polarisations.", "The onsets share the error of HSE06's gap. In our tests on 35 oxides of early transition metals to which it gave over 4 eV, HSE06's gap was always wider than the measured one, mostly an edge of absorption, by 1.0 eV on average.", "Coordinates of k are in the reciprocal axes of the conventional cell.", "The remaining notes are on the crystal's structure and ground state.", "In a wide-gap oxide of Ti, V, Nb, Ta, Mo or W, the gap in r²SCAN is typically 0 to 15% below the measured edge of absorption, by our tests."], "values": {"refractive_index_at_long_wavelengths": 1.96, "electronic_permittivity": 3.83, "refractive_index_at_589_nm": 2.0, "refractive_index_at_589_nm_by_polarisation": {"along a": 2.04, "along b": 1.99, "along c": 1.98}, "birefringence_at_long_wavelengths": 0.047, "birefringence_at_589_nm": 0.056, "abbe_number": 31, "onset_of_direct_absorption_at_1_per_μm_eV": 4.99, "onset_above_band_gap_eV": 0.14, "onset_of_direct_absorption_at_10_per_μm_eV": 5.22, "direct_absorption_at_589_nm_per_μm": 0, "efficiency_of_an_ideal_solar_cell_0.5_μm_thick_by_direct_absorption_percent": 0.0}, "structure": {"cell": {"a": 8.541, "b": 8.299, "c": 8.398}, "sites": [["Na", "2a", 0, 0, 0], ["Na", "2b", 0.5, 0, 0.4676], ["Ba", "8f", 0.2222, 0.2465, 0.2555], ["W", "2a", 0, 0, 0.5058], ["W", "2b", 0.5, 0, 0.9895], ["O", "2a", 0, 0, 0.2735], ["O", "2a", 0, 0, 0.7309], ["O", "2b", 0.5, 0, 0.204], ["O", "4c", 0.2288, 0, 0.5069], ["O", "4c", 0.2775, 0, 0.9752], ["O", "4d", 0, 0.2301, 0.4987], ["O", "4e", 0.5, 0.2002, 0.8917]], "relaxed_in": "r²SCAN", "starting_structure": "a calculated one from the Materials Project"}, "ground_state": {"method": "r²SCAN", "program": "dft", "energy_above_hull_meV_per_atom": 0, "magnetic_order": "none"}, "notes_on_the_results": {"notes": ["Every transition is moved up by 1.02 eV, which makes the least direct gap 4.88 eV, as in HSE06. The band gap in HSE06 is 4.85 eV, and without phonons nothing is absorbed between the two.", "The transition across r²SCAN's least direct gap, at the zone-boundary point k = (0.5, 0, 0), is weak: its Kane energy 2|p|²/m is 0.03 eV, as a mean over polarisations (0.00 along a, 0.00 along b and 0.09 along c). The first transition at that point whose mean Kane energy is 1 eV or more lies 0.95 eV higher.", "Some polarisation reaches 1 per μm at 4.91 eV, and at 5.03 eV all of them do, a spread of 0.11 eV. By axis, it is first reached at 5.01 eV along a, 5.03 eV along b and 4.91 eV along c.", "Up to 12 eV, the mean ε₂, smoothed by 0.1 eV, has peaks of 6.8 at 6.3 eV, 4.4 at 9.6 eV and 4.4 at 11.5 eV."]}, "run_times": {"this_property": ["HSE06 single point with band energies (19 atoms, 32 k-points, bands at 2 k-points): 21 s on 16 vCPUs (AMD EPYC).", "r²SCAN single point with independent-particle optics (19 atoms, 72 k-points, 36-point k-mesh for the optics, 168 bands, k·p interpolation between the k-points): 1.9 min on 4 vCPUs (Intel Xeon).", "r²SCAN single point with independent-particle optics (19 atoms, 72 k-points, 1 k-point for the optics, 65 empty bands): 53 s on 4 vCPUs (Intel Xeon).", "Together these used 17 vCPU-minutes."]}}